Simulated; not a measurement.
{"formula": "YFeRu", "space_group": "Imma", "property": "magnetic moments under pressure", "method": {"name": "r²SCAN, from cells of slightly less and more volume with the shape and atoms relaxed, at 0 K", "program": "dft", "known_error": "In our tests of r²SCAN on three strongly magnetic metals, the net moment's fall with pressure was within 12% of the measured one in two of them, but three times too small in YFe₂, and in 29 crystals whose d ln m/d ln V was 1 or more, another meta-GGA found no magnetic order in half, and typically differed by a factor of two in the rest."}, "notes": ["The remaining notes are on the crystal's structure and ground state.", "r²SCAN puts the magnetic metals Cr, Fe and Co too low in energy beside many of their compounds, so one that has been made can seem unstable, most of all where that element is among its competing phases.", "r²SCAN can give a metal moments that are too large, or that the real one lacks, and can choose the wrong order."], "values": {"log_moment_slope_with_log_volume": 1.18, "hydrostatic_bulk_modulus_GPa": 129}, "structure": {"cell": {"a": 5.215, "b": 5.395, "c": 7.372}, "sites": [["Y", "4e", 0, 0.25, 0.6264], ["Fe", "4c", 0.25, 0.25, 0.25], ["Ru", "4a", 0, 0, 0]], "relaxed_in": "r²SCAN", "starting_structure": "a calculated one from the Open Quantum Materials Database"}, "ground_state": {"method": "r²SCAN", "program": "dft", "energy_above_hull_meV_per_atom": 3, "magnetic_order": "ferromagnetic"}, "notes_on_the_results": {"notes": ["With 2% less and more volume (steps of 0.02 in ln V), and the shape and atoms relaxed, in the same magnetic order, the pressure changes by +2.70 and −2.46 GPa, which is a bulk modulus of 129 GPa. Each 1% of volume changes a by 0.40%, b by 0.23% and c by 0.36%.", "The integral of the spin density's size, which is 1.44 μB per atom, changes by −2.31% when squeezed and by +2.41% when stretched, so d ln m/d ln V is 1.18. The net moment changes by −0.037 and +0.042 μB per formula unit."]}, "run_times": {"this_property": ["r²SCAN relaxation in a fixed cell, 8 runs (6 atoms, 10×10×10 k-mesh, spin-polarised): from 10 s (1 step) to 34 s (3 steps) on 16 vCPUs, summing to 2.6 min."]}}